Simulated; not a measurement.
{"formula": "Zr6NiZn5", "space_group": "Immm", "property": "Bader charges", "method": {"name": "r²SCAN, with Bader's analysis of the density", "program": "our DFT code", "known_error": "In our tests on over 100 crystals, our DFT code's and VASP's mean charges of an element differed by 0.01 e in the median, and by about 0.3 e at most, in perchlorates, where our DFT code's match a calculation with all the electrons."}, "notes": ["A Bader charge is not an oxidation state: in a salt it's usually smaller, and in an alloy it also counts how the atoms share the space.", "Our own script averages the atoms' charges, and gives any maximum of the density on a bond between two like atoms of a non-metal or metalloid to those atoms.", "Electrons between the atoms, as in an electride, count as an atom's unless the density has a maximum there.", "The remaining notes are on the crystal's structure and ground state.", "r²SCAN can give a metal moments that are too large, or that the real one lacks, and can choose the wrong order."], "caution": "The crystal's structure or ground state is in some doubt; see the notes after the results.", "values": {"mean_charges_e": {"Zr": 1.15, "Ni": -1.41, "Zn": -1.1}, "mean_basin_volumes_Å3": {"Zr": 16.5, "Ni": 19.9, "Zn": 19.6}}, "structure": {"cell": {"a": 4.676, "b": 6.622, "c": 14.007}, "sites": [["Zr", "4g", 0, 0.244, 0], ["Zr", "8l", 0, 0.2533, 0.3362], ["Ni", "2b", 0, 0.5, 0.5], ["Zn", "2c", 0.5, 0.5, 0], ["Zn", "4i", 0, 0, 0.1706], ["Zn", "4j", 0.5, 0, 0.333]], "relaxed_in": "r²SCAN", "starting_structure": "a calculated one from the Alexandria database"}, "ground_state": {"method": "r²SCAN", "program": "our DFT code", "energy_above_hull_meV_per_atom": 45, "magnetic_order": "ferromagnetic", "kind_of_order_is_decided_in_this_method": false}, "notes_on_the_results": {"notes": ["The remaining notes are on the crystal's structure and ground state.", "The magnetic order is undecided, since the lowest states are too close to rank with confidence."]}, "run_times": {"this_property": ["Our DFT code, r²SCAN single point with Bader charges (12 atoms, 432 k-points, spin-polarised): 40 s on 16 vCPUs (AMD EPYC)."]}}